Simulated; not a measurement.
{"formula": "LuPS4", "space_group": "P-1", "property": "Bader charges", "method": {"name": "r²SCAN+rVV10, with Bader's analysis of the density", "program": "our DFT code", "known_error": "In our tests on over 100 crystals, our DFT code's and VASP's mean charges of an element differed by 0.01 e in the median, and by about 0.3 e at most, in perchlorates, where our DFT code's match a calculation with all the electrons."}, "notes": ["A Bader charge is not an oxidation state: in a salt it's usually smaller, and in an alloy it also counts how the atoms share the space.", "Our own script averages the atoms' charges, and gives any maximum of the density on a bond between two like atoms of a non-metal or metalloid to those atoms.", "The remaining notes are on the crystal's structure and ground state.", "The gap in r²SCAN+rVV10 is typically 20 to 30% too narrow, by our tests."], "structure": {"cell": {"a": 6.314, "b": 6.496, "c": 6.778, "alpha": 86.25, "beta": 87.92, "gamma": 82.99}, "sites": [["Lu", "2i", 0.2069, 0.2049, 0.0643], ["P", "2i", 0.306, 0.7613, 0.8012], ["S", "2i", 0.0902, 0.0207, 0.7409], ["S", "2i", 0.1173, 0.5286, 0.7718], ["S", "2i", 0.3893, 0.7748, 0.0915], ["S", "2i", 0.4323, 0.2596, 0.3752]], "relaxed_in": "r²SCAN+rVV10", "starting_structure": "a calculated one from the Alexandria database"}, "values": {"mean_charges_e": {"Lu": 2.0, "P": 1.59, "S": -0.9}, "mean_basin_volumes_Å3": {"Lu": 13.9, "P": 9.9, "S": 28.4}}, "ground_state": {"method": "r²SCAN+rVV10", "program": "our DFT code", "energy_above_hull_meV_per_atom": 0, "magnetic_order": "none"}, "run_times": {"this_property": ["Our DFT code, r²SCAN+rVV10 single point with Bader charges (12 atoms, 144 k-points): 18 s on 16 vCPUs (Intel Xeon)."]}}